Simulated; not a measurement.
{"formula": "MnNiSb6", "space_group": "C2/m", "property": "Bader charges", "method": {"name": "r²SCAN, with Bader's analysis of the density", "program": "our DFT code", "known_error": "In our tests on over 100 crystals, our DFT code's and VASP's mean charges of an element differed by 0.01 e in the median, and by about 0.3 e at most, in perchlorates, where our DFT code's match a calculation with all the electrons."}, "notes": ["Sites are numbered by element in the order of the structure's list, and are given only where an element's atoms differ by 0.05 e or more.", "A Bader charge is not an oxidation state: in a salt it's usually smaller, and in an alloy it also counts how the atoms share the space.", "Our own script averages the atoms' charges, and gives any maximum of the density on a bond between two like atoms of a non-metal or metalloid to those atoms.", "Electrons between the atoms, as in an electride, count as an atom's unless the density has a maximum there.", "The values leave out spin–orbit coupling.", "The remaining notes are on the crystal's structure and ground state.", "r²SCAN can give a metal moments that are too large, or that the real one lacks, and can choose the wrong order."], "structure": {"cell": {"a": 13.137, "b": 9.338, "c": 9.366, "beta": 134.62}, "sites": [["Mn", "4e", 0.25, 0.25, 0], ["Ni", "4f", 0.25, 0.25, 0.5], ["Sb", "4i", 0.165, 0, 0.5084], ["Sb", "4i", 0.1529, 0, 0.8065], ["Sb", "8j", -0.0069, 0.3444, 0.6521], ["Sb", "8j", 0.1552, 0.1597, 0.1635]], "relaxed_in": "r²SCAN", "starting_structure": "a calculated one from the Alexandria database"}, "values": {"mean_charges_e": {"Mn": 0.56, "Ni": -0.23, "Sb": -0.05}, "charges_of_unlike_sites_e": {"Sb1": 0.14, "Sb2": -0.26, "Sb3": -0.05, "Sb4": -0.06}, "mean_basin_volumes_Å3": {"Mn": 13.8, "Ni": 14.4, "Sb": 29.1}}, "ground_state": {"method": "r²SCAN", "program": "our DFT code", "energy_above_hull_meV_per_atom": 42, "magnetic_order": "antiferromagnetic"}, "run_times": {"this_property": ["Our DFT code, r²SCAN single point with Bader charges (16 atoms, 6×6×6 k-mesh, spin-polarised): 5.0 min on 16 vCPUs (Intel Xeon)."]}}